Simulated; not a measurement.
{"formula": "Na3Ce2NpN6", "space_group": "C2/m", "property": "effective masses", "method": {"name": "r²SCAN without spin–orbit coupling or phonons, as the bare bands' conductivity masses, averaged over each edge's carriers at 300 K", "program": "The DFT code and BoltzTraP2 26.3.1"}, "notes": ["A carrier's mass is the harmonic mean over directions.", "The distance to the next band is the least at one k-point, among the states within 0.1 eV of the edge.", "A density-of-states mass gives the effective density of states at 300 K, and can lie under the conductivity mass where a band isn't parabolic.", "Values are capped at 50 mₑ. A heavier mass is only rough, and the interpolation's noise can make it far too light.", "In reality an actinide's 5f bands are much changed by spin–orbit coupling and by correlation, which are left out, so the figures for any edge that is made of them are only a rough guide.", "Coordinates of k are in the reciprocal axes of the conventional cell.", "The remaining notes are on the crystal's structure and ground state.", "With spin–orbit coupling a gap in r²SCAN is usually too narrow, so it needn't be nearer the real one than the gap without."], "caution": "Some of these results are doubtful; see the notes after them.", "structure": {"cell": {"a": 6.109, "b": 10.603, "c": 5.95, "beta": 109.89}, "sites": [["Na", "2a", 0, 0, 0], ["Na", "4g", 0, 0.3422, 0], ["Ce", "4h", 0, 0.167, 0.5], ["Np", "2d", 0, 0.5, 0.5], ["N", "4i", 0.2569, 0, 0.6842], ["N", "8j", 0.2133, 0.3483, 0.6877]], "relaxed_in": "r²SCAN", "starting_structure": "a calculated one from the Alexandria database"}, "values": {"electron_mass_mₑ": 27, "electron_masses_by_direction_mₑ": {"at 2° from c": 11, "at 2° from the normal to the bc plane": "over 50", "along b": "over 50"}, "electron_density_of_states_mass_mₑ": 20, "effective_density_of_conduction_states_at_300_K_per_cm3": 2.3e+21, "conduction_bottom_at": "zone-boundary point k = (0, 0, 0.5)", "distance_to_the_next_conduction_band_eV": 0.33, "hole_mass_mₑ": 2.0, "hole_masses_by_direction_mₑ": {"along b": 1.4, "along a": 1.4, "normal to the ab plane": 9.4}, "hole_density_of_states_mass_mₑ": 5.5, "effective_density_of_valence_states_at_300_K_per_cm3": 3.3e+20, "valence_top_at": "Γ", "distance_to_the_next_valence_band_eV": 0.11}, "ground_state": {"method": "r²SCAN", "program": "dft", "energy_above_hull_meV_per_atom": 17, "magnetic_order": "none"}, "notes_on_the_results": {"notes": ["Electrons, whose edge lies at the zone-boundary point k = (0, 0, 0.5): 10.8 mₑ at 2° from c, 89 at 2° from the normal to the bc plane and 140 along b, with a harmonic mean of 27.0. Their density-of-states mass, with all bands and valleys, is 20.2 mₑ. At the edge's own wavevector, the next band lies 0.58 eV higher. Among the states within 0.1 eV of the edge, that vertical distance falls to about 0.33 eV.", "The valence band comes within 0.02 eV of its top at the zone-boundary point k = (0, 0, 0.5) too.", "HSE06 puts the conduction bottom at zone-boundary point k = (0, 1, 0.5), so the electrons' masses may differ from these.", "With spin–orbit coupling the valence top is at the zone-boundary point k = (0, 1, 0.5), so the holes' masses may differ from these.", "The gap of these bands, 1.04 eV, is well under HSE06's with spin–orbit coupling, 2.16, so their edges may be other states than the real ones, or have other shapes.", "The conduction band may be cerium's 4f, which r²SCAN misplaces.", "The remaining notes are on the crystal's structure and ground state.", "At its size, the gap in r²SCAN is typically 20 to 40% too narrow, by our tests, and can be under half the real one."], "on_the_method": {"known_error": "We have no test on bands as narrow as its electrons', whose masses depend strongly on the functional, and whose real carriers often hop as small polarons."}}, "run_times": {"this_property": ["r²SCAN single point with band energies, 5 runs (12 atoms, 60 k-points): from 7 s (bands at 94 k-points) to 24 s (bands at 320 k-points) on 16 vCPUs, summing to 74 s.", "r²SCAN single point with band energies (12 atoms, 60 k-points, bands at 1 k-point): 19 s on 4 vCPUs (AMD EPYC).", "BoltzTraP2, band interpolation and Boltzmann transport (12 atoms, 5 bands, 628 irreducible k-points): 7 s on 4 vCPUs (AMD EPYC).", "Together these used 21 vCPU-minutes."]}}